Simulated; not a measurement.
{"formula": "V6Mn5Ir", "space_group": "Immm", "property": "magnetic ground state among collinear orders", "method": {"name": "r²SCAN", "program": "dft", "known_error": "On metals of V to Ni other than oxides and halides in our tests, it told rightly whether a magnet has a net moment or is an antiferromagnet in 82 of 96, made strong magnets' net moments 14% too large on average, and gave moments to 13 of 22 that have no magnetic order. Its competing phases and elements may have used any of our builds. Put on one zero, their energies agreed within 0.13 meV per atom in nine of ten, but about one magnetic run in fifty ended in another state."}, "notes": ["The moments are spins alone, and a site's is that within a sphere whose radius is about 0.4 of its atom's shortest bond.", "A label such as V1 counts that element's sites, in the structure's order.", "The values with spin–orbit coupling rest on a further run, with no atom moved and the spins started along c. All the others leave it out.", "The polarisation is averaged over about 0.1 eV.", "Moments that are too large can reverse the polarisation's sign, as they do in iron.", "In our tests r²SCAN made most magnetic metals' net moments too large, a few by over half. A weak moment can be several times too large, and even a large one may not be real.", "r²SCAN's large moments on V made several metals' volumes over 5% too large in our tests."], "caution": "Some of these results are doubtful; see the notes after them.", "structure": {"cell": {"a": 4.251, "b": 6.004, "c": 12.742}, "sites": [["V", "4g", 0, 0.2476, 0], ["V", "8l", 0, 0.2509, 0.333], ["Mn", "2b", 0, 0.5, 0.5], ["Mn", "4i", 0, 0, 0.167], ["Mn", "4j", 0.5, 0, 0.3333], ["Ir", "2c", 0.5, 0.5, 0]], "relaxed_in": "r²SCAN", "starting_structure": "a calculated one from the Alexandria database"}, "values": {"magnetic_order": "ferrimagnetic", "kind_of_order_is_decided_in_this_method": true, "net_moment_μB_per_formula_unit": 1.2, "magnetisation_T": 0.086, "site_moments_μB": {"V1": -1.84, "V2": -1.95, "Mn1": 2.9, "Mn2": 2.88, "Mn3": 2.94, "Ir": 0.43}, "spin_polarisation_at_fermi_level_percent": 11, "with_spin_orbit": {"sizes_of_spin_moments_μB": {"V": {"from": 1.85, "to": 1.95}, "Mn": 2.91, "Ir": 0.44}, "net_spin_moment_μB_per_formula_unit": 1.19}, "without_it_on_the_same_k_points": {"sizes_of_spin_moments_μB": {"V": {"from": 1.85, "to": 1.96}, "Mn": 2.91, "Ir": 0.44}, "net_spin_moment_μB_per_formula_unit": 1.15}, "list_of_orders": [{"order": "the ground state's order (spins opposed in all of the Mn1–V1 pairs at 2.59 Å and all of the Mn2–V2 pairs at 2.60 Å)", "energy_meV_per_magnetic_atom": 0}, {"order": "spins opposed in all of the Mn1–V1 pairs at 2.59 Å and 2/3 of the Mn2–V2 pairs at 2.60 Å (1.4 to 1.7 μB on V)", "energy_meV_per_magnetic_atom": 185}, {"order": "no moments", "energy_meV_per_magnetic_atom": 251}]}, "ground_state": {"method": "r²SCAN", "program": "dft", "energy_above_hull_meV_per_atom": 33}, "notes_on_the_results": {"notes": ["By their coarse meshes of k-points, the list's energies can be several meV off.", "Spins are opposed in all of the Mn1–V1 pairs at 2.59 Å and in all of the Mn2–V1 pairs at 2.60 Å.", "This is the lowest state found from 81 collinear starts. The list's distances and energies, per V or Mn atom, are from rougher runs with fewer k-points, on the structure relaxed from parallel spins. Some spins of a parallel start turned over by themselves, so there is no relaxed parallel state to compare with."]}}